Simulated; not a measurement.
{"material": "amorphous SiO₂/largely crystalline HfO₂ with an oxide layer of 75% Mg and 25% Ta", "family": "dipole layers between amorphous silica and largely crystalline hafnia", "design": {"dopant": "Mg", "codopant": "Ta", "share": 25}, "added_cations_1e14_per_cm2": {"Mg": 5.44, "Ta": 1.81}, "method": "Learned potentials made this structure. NEP89 quenched the two films, and PET-MAD relaxed them, and then, with every mass set to 25 u, melted the middle of the stack at 5000 K, held it at 3200 K for 4.5 ps, cooled it to 1400 K in 9 ps and then to 100 K, and relaxed it. r²SCAN at 500 eV (PAW, Γ point, dipole correction) then relaxed it for up to 12 steps, towards 0.12 eV/Å. Atoms tagged 0 stayed where the potentials put them, and those tagged 2 moved as one body. The undoped stacks' and crystalline oxides' values were calculated beforehand in the DFT code, with the same PAW files. A threshold shift is the vacuum step of a blank, which is the same stack with a layer of HfO₂, less this stack's.", "check_against_measurements": "This method missed its check: for six elements, differences between mean shifts were 0.32 V off, where 0.25 was allowed and predicting no change gives 0.44. That supports a large change's direction, and not its size. The other quantities are unchecked.", "limits": "There is no silicon channel, gate metal or fixed charge, and the layer was put at the interface by hand. The potentials have no explicit long-range electrostatics. PET-MAD's energies favour large dipoles more than r²SCAN's do, so it probably exaggerates differences between layers. The slab's free faces can set its gap. The melt's height is fixed by an assumed volume for each oxide, which the added thickness mostly repeats.", "note": "This is one small glass. Its step scatters from glass to glass by 0.6 to 1.2 V, depending on the layer, so only the mean of many is a prediction. A state's shares are as the DFT code divides it among the atoms, and another division would give other shares.", "zero_of_the_shifts": "The blank only adds HfO₂ to HfO₂, which should shift nothing, yet its vacuum step lies 0.26 ± 0.05 V from that of the stack with no layer, for an unknown cause. So the zero of these shifts is unsure by about that much, and those from the blank were mostly more negative than the measured ones.", "threshold_shift_of_all_cells_V": {"mean": -0.267, "standard_error": 0.081, "cells": 128, "mean_from_the_stack_with_no_layer": -0.003}, "r2SCAN": {"vacuum_step_hafnia_less_silica_eV": -1.155, "slab_gap_eV": 3.952, "highest_filled_state_shares": {"O": 0.96, "Si": 0.0, "Hf": 0.04, "Mg": 0.0, "Ta": 0.0}, "lowest_empty_state_shares": {"O": 0.45, "Si": 0.0, "Hf": 0.53, "Mg": 0.0, "Ta": 0.01}, "threshold_shift_V": -0.134, "largest_force_left_eV_per_angstrom": 0.073, "dopants": {"Mg": {"effective_coordination_number": 3.99, "oxygen_bond_angstrom": 2.003, "share_of_its_oxygens_on_Si": 0.38, "share_of_its_oxygens_on_Hf": 0.71}, "Ta": {"effective_coordination_number": 5.34, "oxygen_bond_angstrom": 1.972, "share_of_its_oxygens_on_Si": 0.0, "share_of_its_oxygens_on_Hf": 0.92}}, "Si_O_Si_bridges": 40, "oxygens_on_one_Si": 15, "O_O_bonds": 0}, "structure_from_the_learned_potentials": {"cell_angstrom": [10.5, 10.5, 28.0], "elements": "O O O Si O Si Si Si Si O O O Si O O Si O O Si O Si O O Si O Si O Si O Si O O O O O Si O O Si O Si O O O O O O Si O O O O O O O Si O Si Si Si Si O Si O O O O O Si O O O O Hf O Hf Hf O O O O O O O O O Hf Hf O O O Hf O Hf O O O O Hf O Hf O O O Hf O Hf Hf O O O O Hf Hf Hf O Hf Hf O Hf O O O Hf Hf Hf O O O Hf O Hf O O O O O O O O Hf O O O O Mg Ta Mg Mg Mg O Mg O O O O O O O Ta O Mg O", "tags": "1010011110010111110000110000100011111101010100100001000111101011010101002212212212222111212111222221221121112122122111121111221212211121211112221111111111111111111", "positions_angstrom": [[3.35, 5.616, 9.558], [8.64, 5.703, 7.341], [2.446, 9.855, 8.819], [5.654, 4.928, 6.531], [6.681, 10.021, 8.641], [5.941, 0.934, 8.948], [9.458, 7.494, 15.86], [4.471, 6.533, 10.344], [1.912, 4.984, 9.067], [6.353, 4.644, 7.978], [8.553, 8.902, 7.223], [0.591, 7.376, 15.581], [1.719, 0.686, 8.322], [8.864, 8.192, 14.504], [5.41, 3.601, 11.691], [10.138, 0.334, 10.461], [4.47, 0.713, 9.621], [9.228, 1.156, 11.445], [2.967, 1.622, 5.753], [2.766, 3.223, 5.442], [8.082, 9.222, 8.72], [2.188, 3.916, 7.811], [7.924, 7.802, 9.508], [1.736, 3.27, 11.645], [8.873, 7.211, 5.194], [7.969, 4.474, 8.188], [9.904, 9.843, 5.182], [2.728, 4.519, 6.396], [3.674, 8.206, 15.594], [0.227, 0.651, 5.723], [0.451, 7.987, 6.564], [4.494, 1.259, 5.26], [3.342, 0.185, 14.342], [9.221, 10.135, 9.356], [8.23, 5.016, 9.722], [2.884, 8.361, 9.112], [0.876, 1.135, 9.678], [4.336, 8.064, 9.746], [8.563, 2.838, 5.8], [2.794, 2.163, 11.067], [8.208, 5.837, 5.77], [6.658, 1.772, 10.192], [2.876, 1.287, 7.347], [2.098, 4.641, 16.533], [8.455, 3.114, 7.414], [5.592, 3.574, 5.666], [0.384, 2.892, 12.356], [9.53, 8.482, 6.01], [0.432, 0.506, 7.339], [6.58, 5.996, 5.723], [1.726, 0.815, 5.061], [1.891, 7.883, 10.323], [4.114, 5.325, 6.657], [0.811, 6.047, 8.35], [7.326, 1.817, 5.385], [7.532, 6.436, 10.361], [5.192, 8.99, 13.127], [3.702, 0.863, 11.011], [1.743, 8.926, 11.546], [1.43, 6.865, 7.098], [6.266, 2.251, 11.719], [1.761, 5.754, 5.947], [4.792, 10.46, 13.573], [1.375, 4.254, 10.404], [8.563, 4.352, 5.114], [5.964, 6.116, 10.055], [5.712, 1.647, 7.498], [2.934, 10.055, 11.51], [5.797, 2.002, 5.928], [7.732, 6.721, 11.915], [2.737, 7.598, 7.728], [9.898, 2.016, 5.419], [8.225, 3.04, 21.126], [9.699, 10.039, 22.51], [1.793, 8.252, 12.993], [9.701, 3.04, 22.51], [1.862, 8.289, 21.407], [7.928, 8.378, 19.36], [0.495, 4.788, 22.878], [2.975, 6.539, 21.123], [5.583, 1.609, 17.016], [5.696, 6.541, 20.929], [8.554, 1.291, 22.939], [3.303, 4.79, 22.937], [8.223, 6.543, 21.126], [8.38, 3.072, 17.959], [4.157, 0.36, 16.397], [4.386, 4.662, 13.093], [0.494, 8.29, 22.881], [4.948, 1.022, 12.175], [5.695, 10.04, 20.929], [7.872, 10.128, 18.193], [6.167, 6.467, 17.778], [9.705, 7.39, 19.225], [0.448, 3.039, 20.922], [5.743, 1.289, 22.886], [2.977, 3.04, 21.122], [8.554, 8.292, 22.939], [4.449, 3.038, 22.513], [3.75, 6.716, 17.622], [7.112, 1.291, 21.414], [3.302, 1.29, 22.936], [2.918, 9.983, 17.598], [0.482, 0.3, 16.62], [7.114, 4.79, 21.412], [8.587, 2.63, 15.089], [6.286, 2.806, 18.494], [1.14, 10.276, 18.478], [0.446, 10.038, 20.923], [6.694, 4.699, 19.329], [0.446, 6.54, 20.924], [8.555, 4.792, 22.938], [4.569, 5.572, 19.07], [7.11, 8.291, 21.416], [1.864, 4.788, 21.407], [1.949, 1.462, 19.264], [2.355, 3.228, 18.086], [2.373, 6.546, 16.065], [5.14, 3.482, 14.425], [4.446, 10.039, 22.513], [8.747, 6.053, 15.998], [7.289, 2.124, 12.952], [2.926, 2.005, 16.357], [6.568, 2.389, 15.264], [1.863, 1.29, 21.406], [9.699, 6.54, 22.51], [0.362, 2.944, 17.755], [5.743, 4.789, 22.883], [4.434, 3.707, 18.387], [4.446, 6.538, 22.513], [5.698, 3.039, 20.928], [9.538, 1.846, 13.328], [3.313, 5.908, 14.442], [6.535, 3.893, 16.639], [3.301, 8.29, 22.935], [2.474, 4.856, 19.33], [0.494, 1.29, 22.878], [2.601, 3.81, 12.957], [8.169, 0.627, 16.493], [9.428, 5.597, 18.66], [7.832, 5.166, 17.494], [2.974, 10.04, 21.123], [8.223, 10.041, 21.126], [5.742, 8.29, 22.888], [9.618, 0.684, 18.648], [9.707, 2.723, 19.374], [9.733, 1.843, 16.612], [2.156, 3.419, 15.02], [1.474, 0.642, 14.98], [7.195, 7.698, 13.485], [6.117, 7.124, 15.011], [3.711, 7.708, 13.535], [0.477, 2.377, 15.064], [4.226, 6.433, 11.964], [0.293, 9.616, 11.384], [10.415, 0.183, 13.858], [5.921, 9.364, 17.126], [6.992, 1.09, 19.284], [9.296, 8.308, 17.29], [5.309, 7.691, 16.537], [1.032, 8.335, 19.136], [10.478, 8.792, 13.632], [5.741, 0.55, 14.728]]}, "structure_after_r2SCAN": {"cell_angstrom": [10.5, 10.5, 28.0], "elements": "O O O Si O Si Si Si Si O O O Si O O Si O O Si O Si O O Si O Si O Si O Si O O O O O Si O O Si O Si O O O O O O Si O O O O O O O Si O Si Si Si Si O Si O O O O O Si O O O O Hf O Hf Hf O O O O O O O O O Hf Hf O O O Hf O Hf O O O O Hf O Hf O O O Hf O Hf Hf O O O O Hf Hf Hf O Hf Hf O Hf O O O Hf Hf Hf O O O Hf O Hf O O O O O O O O Hf O O O O Mg Ta Mg Mg Mg O Mg O O O O O O O Ta O Mg O", "tags": "1010011110010111110000110000100011111101010100100001000111101011010101002212212212222111212111222221221121112122122111121111221212211121211112221111111111111111111", "positions_angstrom": [[3.397, 5.634, 9.511], [8.64, 5.703, 7.341], [2.448, 9.858, 8.807], [5.654, 4.928, 6.531], [6.681, 10.021, 8.641], [5.96, 0.943, 8.937], [9.553, 7.537, 15.737], [4.519, 6.559, 10.282], [1.945, 5.011, 9.048], [6.353, 4.644, 7.978], [8.553, 8.902, 7.223], [0.689, 7.446, 15.486], [1.719, 0.686, 8.322], [8.949, 8.25, 14.398], [5.474, 3.676, 11.61], [10.156, 0.348, 10.432], [4.484, 0.741, 9.593], [9.259, 1.197, 11.403], [2.967, 1.622, 5.753], [2.766, 3.223, 5.442], [8.082, 9.222, 8.72], [2.188, 3.916, 7.811], [7.964, 7.807, 9.508], [1.804, 3.352, 11.624], [8.873, 7.211, 5.194], [7.969, 4.474, 8.188], [9.904, 9.843, 5.182], [2.728, 4.519, 6.396], [3.788, 8.333, 15.502], [0.227, 0.651, 5.723], [0.451, 7.987, 6.564], [4.494, 1.259, 5.26], [3.421, 0.255, 14.231], [9.222, 10.145, 9.348], [8.252, 5.003, 9.715], [2.914, 8.375, 9.094], [0.896, 1.154, 9.671], [4.38, 8.091, 9.689], [8.563, 2.838, 5.8], [2.836, 2.23, 11.037], [8.208, 5.837, 5.77], [6.694, 1.798, 10.151], [2.876, 1.287, 7.347], [2.187, 4.737, 16.431], [8.455, 3.114, 7.414], [5.592, 3.574, 5.666], [0.45, 2.952, 12.308], [9.53, 8.482, 6.01], [0.432, 0.506, 7.339], [6.58, 5.996, 5.723], [1.726, 0.815, 5.061], [1.95, 7.892, 10.323], [4.114, 5.325, 6.657], [0.811, 6.047, 8.35], [7.326, 1.817, 5.385], [7.566, 6.43, 10.335], [5.274, 9.051, 13.006], [3.734, 0.926, 10.98], [1.796, 8.972, 11.509], [1.43, 6.865, 7.098], [6.306, 2.313, 11.663], [1.761, 5.754, 5.947], [4.876, 10.51, 13.486], [1.411, 4.329, 10.4], [8.563, 4.352, 5.114], [6.008, 6.144, 9.981], [5.712, 1.647, 7.498], [2.959, 10.122, 11.466], [5.797, 2.002, 5.928], [7.76, 6.69, 11.891], [2.737, 7.598, 7.728], [9.898, 2.016, 5.419], [8.329, 3.116, 20.977], [9.802, 10.115, 22.361], [1.873, 8.318, 12.961], [9.804, 3.115, 22.361], [1.965, 8.365, 21.258], [8.01, 8.45, 19.225], [0.598, 4.863, 22.729], [3.078, 6.615, 20.974], [5.646, 1.663, 16.911], [5.799, 6.617, 20.78], [8.657, 1.366, 22.79], [3.406, 4.865, 22.788], [8.327, 6.618, 20.978], [8.455, 3.142, 17.847], [4.216, 0.435, 16.288], [4.485, 4.729, 13.061], [0.598, 8.366, 22.732], [4.994, 1.097, 12.121], [5.798, 10.116, 20.78], [7.939, 10.194, 18.063], [6.266, 6.517, 17.644], [9.781, 7.448, 19.09], [0.552, 3.114, 20.773], [5.846, 1.365, 22.737], [3.08, 3.116, 20.973], [8.658, 8.368, 22.79], [4.552, 3.114, 22.364], [3.868, 6.809, 17.508], [7.215, 1.367, 21.265], [3.405, 1.366, 22.787], [3.027, 10.058, 17.532], [0.573, 0.359, 16.497], [7.217, 4.866, 21.264], [8.678, 2.733, 15.002], [6.364, 2.87, 18.366], [1.225, 10.346, 18.354], [0.549, 10.114, 20.774], [6.786, 4.773, 19.186], [0.55, 6.616, 20.775], [8.658, 4.868, 22.789], [4.698, 5.65, 18.933], [7.213, 8.367, 21.267], [1.967, 4.864, 21.258], [2.028, 1.546, 19.129], [2.442, 3.312, 17.974], [2.481, 6.635, 15.978], [5.198, 3.475, 14.336], [4.549, 10.115, 22.364], [8.865, 6.083, 15.846], [7.33, 2.176, 12.894], [2.987, 2.067, 16.244], [6.667, 2.413, 15.164], [1.966, 1.366, 21.258], [9.803, 6.616, 22.361], [0.442, 3.031, 17.626], [5.847, 4.865, 22.734], [4.524, 3.806, 18.226], [4.55, 6.614, 22.364], [5.801, 3.115, 20.78], [9.595, 1.921, 13.256], [3.462, 5.998, 14.39], [6.624, 3.944, 16.498], [3.405, 8.365, 22.786], [2.566, 4.937, 19.197], [0.597, 1.366, 22.729], [2.68, 3.911, 12.909], [8.228, 0.727, 16.367], [9.51, 5.664, 18.522], [7.924, 5.211, 17.336], [3.077, 10.116, 20.974], [8.326, 10.116, 20.977], [5.845, 8.365, 22.739], [9.707, 0.765, 18.508], [9.796, 2.792, 19.238], [9.821, 1.909, 16.5], [2.214, 3.497, 14.936], [1.554, 0.718, 14.86], [7.275, 7.758, 13.404], [6.205, 7.165, 14.908], [3.799, 7.78, 13.447], [0.556, 2.442, 14.958], [4.296, 6.48, 11.899], [0.324, 9.621, 11.339], [10.479, 0.26, 13.763], [6.056, 9.422, 17.048], [7.089, 1.16, 19.15], [9.357, 8.353, 17.157], [5.415, 7.774, 16.427], [1.101, 8.4, 18.979], [10.55, 8.871, 13.544], [5.836, 0.561, 14.643]]}, "run_times": ["melt and quench of 2 cells with the learned potential PET-MAD, 64 runs (163 atoms): 2,509 to 5,820 s each on 4 vCPUs (AMD EPYC, Intel Xeon).", "r²SCAN relaxation, 128 runs (163 atoms): 96 to 949 s each on 16 vCPUs (AMD EPYC, Intel Xeon).", "HSE06 single point, 4 runs (163 atoms): 372 to 1,101 s each on 16 vCPUs (AMD EPYC, Intel Xeon)."]}